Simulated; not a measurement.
{"formula": "Rb4Hg3Cl10", "space_group": "I4/mmm", "property": "effective masses", "method": {"name": "r²SCAN+rVV10 without spin–orbit coupling or phonons, as the bare bands' conductivity masses, averaged over each edge's carriers at 300 K", "program": "The DFT code and BoltzTraP2 26.3.1"}, "notes": ["A carrier's mass is the harmonic mean over directions.", "The distance to the next band is the least at one k-point, among the states within 0.1 eV of the edge.", "Spin–orbit coupling on its heavy atoms can change the masses markedly.", "Values are capped at 50 mₑ. A heavier mass is only rough, and the interpolation's noise can make it far too light.", "Coordinates of k are in the reciprocal axes of the conventional cell."], "caution": "Some of these results are doubtful; see the notes after them.", "values": {"electron_mass_mₑ": 0.37, "electron_masses_by_direction_mₑ": {"in the ab plane": 0.26, "along c": 2.2}, "electron_density_of_states_mass_mₑ": 0.43, "effective_density_of_conduction_states_at_300_K_per_cm3": 7.2e+18, "conduction_bottom_at": "Γ", "distance_to_the_next_conduction_band_eV": 1.02, "hole_mass_mₑ": 0.75, "hole_masses_by_direction_mₑ": {"in the ab plane": 0.5, "along c": "over 50"}, "hole_density_of_states_mass_mₑ": 1.2, "effective_density_of_valence_states_at_300_K_per_cm3": 3.2e+19, "valence_top_at": "zone-boundary point k = (0.5, 0.5, 0)", "distance_to_the_next_valence_band_eV": 0.05}, "structure": {"cell": {"a": 5.265, "c": 36.604}, "sites": [["Rb", "4e", 0, 0, 0.3025], ["Rb", "4e", 0, 0, 0.432], ["Hg", "2a", 0, 0, 0], ["Hg", "4e", 0, 0, 0.1445], ["Cl", "4c", 0, 0.5, 0], ["Cl", "4e", 0, 0, 0.0714], ["Cl", "4e", 0, 0, 0.2145], ["Cl", "8g", 0, 0.5, 0.1384]], "relaxed_in": "r²SCAN+rVV10", "starting_structure": "a calculated one from the Alexandria database"}, "ground_state": {"method": "r²SCAN+rVV10", "program": "dft", "energy_above_hull_meV_per_atom": 32, "magnetic_order": "none"}, "notes_on_the_results": {"notes": ["Holes, whose edge lies at the zone-boundary point k = (0.5, 0.5, 0): 0.50 mₑ in the ab plane and 650 along c, with a harmonic mean of 0.75. Their density-of-states mass, with all bands and valleys, is 1.17 mₑ. At the edge's own wavevector, the next band lies 0.11 eV lower. Among the states within 0.1 eV of the edge, that vertical distance falls to about 0.05 eV.", "The gap of these bands, 0.42 eV, is well under HSE06's with spin–orbit coupling, 1.01, so a light band's mass is probably too light.", "The remaining notes are on the crystal's structure and ground state.", "In r²SCAN+rVV10, a gap as narrow as this crystal's is often half the real one, or less."], "on_the_method": {"known_error": "These bands' gap is far from HSE06's, which our tests don't cover, and a light band's mass can then be off by a factor of two or more."}}, "run_times": {"this_property": ["r²SCAN+rVV10 single point with band energies, 6 runs (17 atoms, 49 k-points): from 7 s (bands at 21 k-points) to 2.7 min (bands at 320 k-points) on 16 vCPUs, summing to 4.8 min.", "r²SCAN+rVV10 single point with band energies (17 atoms, 49 k-points, bands at 1 k-point): 15 s on 4 vCPUs (Intel Xeon).", "BoltzTraP2, band interpolation and Boltzmann transport (17 atoms, 5 bands, 487 irreducible k-points): 6 s on 4 vCPUs (Intel Xeon).", "Together these used 79 vCPU-minutes."]}}